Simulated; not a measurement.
{"formula": "ScFe22B6", "space_group": "Fm-3m", "property": "plasma frequency and Fermi velocity", "method": {"name": "r²SCAN", "program": "The DFT code and BoltzTraP2 26.3.1", "known_error": "In our tests on 28 metals, its plasma frequencies missed the measured ones by 13% in the median and were mostly too high, most of all in the magnets Fe and FeSn, at 1.7 and 2.6 times the measured."}, "notes": ["BoltzTraP2 interpolated the bands from 8112 irreducible k-points. The sums over the Fermi surface are at 300 K, without spin–orbit coupling. The plasma frequency is Drude's, unscreened. All electrons are taken to have one mean free path λ, which isn't calculated. Correlations that make electrons heavier are left out.", "These are the figures of the magnetic order that is given, and can change much with that order.", "The remaining notes are on the crystal's structure and ground state.", "r²SCAN puts the magnetic metals Cr, Fe and Co too low in energy beside many of their compounds, so one that has been made can seem unstable, most of all where that element is among its competing phases.", "r²SCAN can give a metal moments that are too large, or that the real one lacks, and can choose the wrong order."], "structure": {"cell": {"a": 10.726}, "sites": [["Sc", "4a", 0, 0, 0], ["Fe", "8c", 0.25, 0.25, 0.25], ["Fe", "32f", 0.3839, 0.3839, 0.3839], ["Fe", "48h", 0, 0.1749, 0.1749], ["B", "24e", 0.2707, 0, 0]], "relaxed_in": "r²SCAN", "starting_structure": "a calculated one from the Alexandria database"}, "values": {"plasma_frequency_eV": 2.33, "rms_fermi_velocity_1e5_m_per_s": 2.29, "resistivity_times_mean_free_path_1e-16_ohm_m2": 26.6, "spin_polarisation_of_current_percent": 50}, "ground_state": {"method": "r²SCAN", "program": "dft", "energy_above_hull_meV_per_atom": 65, "magnetic_order": "ferromagnetic"}, "notes_on_the_results": {"notes": ["The mean plasma frequency is 2.02 eV for the majority spin and 1.16 eV for the minority spin, which add in squares. In these sums the two spins have 0.10 and 0.32 states per eV and atom, with root-mean-square velocities of 4.00 and 1.31 × 10⁵ m/s. With one relaxation time, the current's spin polarisation is 50%, in favour of the majority spin."]}, "run_times": {"this_property": ["r²SCAN single point with band energies, 92 runs (29 atoms, 7×7×7 k-mesh, spin-polarised): from 32 s (bands at 152 k-points) to 10 min (bands at 172 k-points) on 16 vCPUs, summing to 2.8 h.", "BoltzTraP2, band interpolation and Boltzmann transport, 7 runs (29 atoms): from 6 s (22 bands, 35 irreducible k-points) to 3.0 min (23 bands, 2,925 irreducible k-points) on 4 vCPUs (AMD EPYC), summing to 4.2 min.", "BoltzTraP2, band interpolation and Boltzmann transport (29 atoms, 23 bands, 8,112 irreducible k-points): 12 min on 32 vCPUs (AMD EPYC).", "Together these used 51 vCPU-hours."]}}